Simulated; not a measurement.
{"formula": "Fe4Rh", "space_group": "I4/m", "property": "magnetic ground state among collinear orders", "method": {"name": "r²SCAN", "program": "our DFT code", "known_error": "On metals of V to Ni other than oxides and halides in our tests, it told rightly whether a magnet has a net moment or is an antiferromagnet in 82 of 96, made strong magnets' net moments 14% too large on average, and gave moments to 13 of 22 that have no magnetic order. Its competing phases and elements may have used any of our builds. Put on one zero, their energies agreed within 0.13 meV per atom in nine of ten, but about one magnetic run in fifty ended in another state."}, "notes": ["The moments are spins alone, and a site's is that within a sphere whose radius is about 0.4 of its atom's shortest bond.", "Moments that are too large can reverse the polarisation's sign, as they do in iron.", "r²SCAN puts the magnetic metals Cr, Fe and Co too low in energy beside many of their compounds, so one that has been made can seem unstable, most of all where that element is among its competing phases.", "In our tests r²SCAN made most magnetic metals' net moments too large, a few by over half. A weak moment can be several times too large, and even a large one may not be real."], "caution": "Some of these results are doubtful; see the notes after them.", "structure": {"cell": {"a": 6.52, "c": 2.912}, "sites": [["Fe", "8h", 0.1953, 0.3984, 0], ["Rh", "2a", 0, 0, 0]], "relaxed_in": "r²SCAN", "starting_structure": "a calculated one from the Alexandria database"}, "values": {"magnetic_order": "ferromagnetic", "kind_of_order_is_decided_in_this_method": true, "net_moment_μB_per_formula_unit": 12.17, "magnetisation_T": 2.29, "site_moments_μB": {"Fe": 2.96, "Rh": 0.95}, "spin_polarisation_at_fermi_level_percent": -40, "list_of_orders": [{"order": "parallel spins", "energy_meV_per_magnetic_atom": 0}, {"order": "spins opposed in none of the Fe–Fe pairs at 2.50 Å and half at 2.53 Å", "energy_meV_per_magnetic_atom": 159}, {"order": "spins opposed in 1/4 of the Fe–Fe pairs at 2.50 Å and 1/4 at 2.53 Å", "energy_meV_per_magnetic_atom": 219}, {"order": "spins opposed in none of the Fe–Fe pairs at 2.50 Å and all at 2.53 Å", "energy_meV_per_magnetic_atom": 250}, {"order": "spins opposed in all of the Fe–Fe pairs at 2.50 Å and none at 2.53 Å", "energy_meV_per_magnetic_atom": 428}]}, "measured": ["Measured on Fe0.8Rh0.2 (alloy): saturation moment per atom 2.42 μB."], "ground_state": {"method": "r²SCAN", "program": "our DFT code", "energy_above_hull_meV_per_atom": 7}, "repeats": [{"of": "relaxation and ground state", "report": ["VASP relaxed Fe₄Rh again in r²SCAN, from our DFT code's structure but with its own starting spins, with VASP's own PAW files and energies of the elements. Our DFT code's values are in brackets.", "It has space group I4/m, with a = 6.523 Å (6.520 Å), c = 2.910 Å (2.912 Å), and no atom shifted by more than 0.002 Å within the cell.", "Formation energy: −0.124 eV per atom (−0.125).", "Volume: 12.38 Å³ per atom (12.38).", "Gap: 0.00 eV (0.00).", "Net moment: 12.17 μB per formula unit (12.17).", "Largest site moment: 2.96 μB (2.96).", "Magnetism: ferromagnetic, with a net moment of 12.17 μB per formula unit (μ₀M = 2.292 T). The moments within atomic spheres, whose radii are about 0.4 of each atom's shortest bond and so grow with it, are Fe 2.96, Rh 0.95 μB.", "This is the lowest state found from 11 collinear starts (one more did not converge). On the structure relaxed from parallel spins, rougher runs with fewer k-points give the states these energies in meV per Fe, by the share of Fe–Fe pairs that are opposed: parallel, 0; none at 2.50 Å, half at 2.53 Å and half at 2.96 Å, +158; none at 2.50 Å, all at 2.53 Å and all at 2.96 Å, +248; half at 2.50 Å, none at 2.53 Å and half at 2.96 Å, +278; all at 2.50 Å, none at 2.53 Å and all at 2.96 Å, +426. With each relaxed and with the full k-points, the best other state lies 150 meV per Fe higher. The list leaves out further states, from +341 up."], "run_times": {"this_calculation": ["VASP, r²SCAN single point, 4 runs (5 atoms, light settings): from 69 s (81 k-points, spin-polarised) to 6.6 min (648 k-points, spin-polarised) on 4 vCPUs, summing to 16 min.", "VASP, r²SCAN single point, 10 runs (spin-polarised): from 3.1 min (5 atoms, 648 k-points, light settings) to 2.9 h (10 atoms, 450 k-points) on 16 vCPUs, summing to 5.8 h.", "The learned potential PET-OMat, finite-difference Hessian to precondition DFT's relaxation, 4 runs: from 8 s (5 atoms) to 11 s (10 atoms) on 4 vCPUs, summing to 40 s.", "VASP, r²SCAN relaxation, 2 runs (spin-polarised): 4.0 min (5 atoms, 320 k-points, 2 steps) and 79 min (10 atoms, 160 k-points, 4 steps) on 16 vCPUs (AMD EPYC).", "VASP, r²SCAN relaxation, 2 runs (10 atoms, spin-polarised): 79 min (450 k-points, 2 steps) and 2.1 h (180 k-points, 8 steps) on 32 vCPUs (AMD EPYC).", "VASP, r²SCAN single point, unfinished (20 atoms, 192 k-points, spin-polarised, light settings): 6.0 h on 16 vCPUs (AMD EPYC).", "VASP, r²SCAN single point with band energies (5 atoms, 1,029 k-points, bands at 317 k-points, spin-polarised): 13 min on 16 vCPUs (AMD EPYC).", "Together these used 326 vCPU-hours."]}}], "notes_on_the_results": {"notes": ["By their coarse meshes of k-points, the list's energies can be several meV off.", "The polarisation is averaged over about 0.1 eV, and is negative since it favours the minority spin.", "This is the lowest state found from 12 collinear starts. The list's distances and energies, per Fe, are from rougher runs with fewer k-points, on the structure relaxed from parallel spins. With the two compared states relaxed and with the full k-points, the best other state lies 150 meV per Fe higher. The list leaves out further states, from +279 up.", "The ground state leaves out spin–orbit coupling, which is strong on Rh, and can change or remove the moments, and with them the order and any gap."]}}